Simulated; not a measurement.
{"series": "Guests put into the same voids of amorphous TiSi, in which only the guest changes", "guest": "Mg", "host": "amorphous TiSi", "what": "One extra Mg atom, put in turn into each cell's roomiest void and the roomiest that lies 4.5 Å or more from that, and the lowest way that was found out of the place in which it comes to rest. That can be the site of a host atom, which it has pushed away. These are single hops, often uphill or with neighbours moving too, and not a path across the film.", "method": "Plane-wave PAW DFT in our DFT code, in neutral cells at the host's own lattice, with a Gaussian smearing of 0.1 eV and no vibrational terms. r²SCAN relaxed the atoms to about 0.025 eV/Å, and ran climbing-image elastic bands to 0.06, at the one k-point (¼, ¼, ¼) and without the program's default test that a top has only one unstable direction. Its energies are single points with a search for lower electronic states, on a shifted 2×2×2 mesh, with a smooth cutoff centred on 510 eV, and are extrapolated to no smearing. PBEsol and RPBE have the same structures, scaled to the host's volume in that functional, with no relaxation or search of their own, so a very low barrier can come out negative. They start from r²SCAN's state, or for a foreign guest from V to Ni afresh, with a moment on it.", "search": "The learned potential PET-MAD-S 1.6 let the guest fall, up to six times, to any lower state that it found within 2 Å or behind a barrier under 0.3 eV. It then pulled it in up to 16 directions until it rested in a well 2 Å or more away, and relaxed up to six of those paths. r²SCAN ran up to four of the lowest. From r²SCAN's start, another learned potential then made bands to up to 32 points around the guest, and r²SCAN ran up to three of the lowest. Where r²SCAN met a lower start, both searches proposed again from there, for up to six rounds in all. r²SCAN's lowest band from the last start that moves the guest 1.8 Å or more is given, with any that ends in a well preferred.", "definitions": "The solution energy is the cell's with the guest, less the host's and that of an atom of the guest's element. Where the host relaxed to a lower state once the guest was taken out, that state is the reference (host_settled_by_eV). The barrier is the path's top over its start, and the top over the element is the sum of those two. Any settling of the glass along the path counts in its top and end. An element's reference is its crystal, relaxed in each functional: hexagonal close-packed Mg. A rate is (kT/h) exp(−barrier/kT), with that prefactor assumed, for a guest that is already at the start. It ignores the hop back, and so is no rate of diffusion. Neighbours lie within 0.45 Å of the sum of the two covalent radii. Charges and volumes are Bader's, and are null where the program warned of unstable basins at or beside the guest, and for Be, whose charges proved erratic. Moments are Hirshfeld's, and in a host that is otherwise no magnet a small one on the cell alone may be an artefact. atoms_near lists those within 3.6 Å of the guest, by their x, y and z from it in Å. band is at the one k-point, and gives each image's distance of the guest from its start in Å, and its energy in eV. Of the other bands, an unfinished one was usually stopped as too high, so its top is no saddle, and one to no well ends under 0.05 eV below its top. band's_warnings are the program's own codes. estimated_change_at_a_relaxed_volume_eV comes from the pressures and the bulk modulus, and isn't included in any value.", "lab_check": "This missed its check. It rests on three loose measurements of Cu's activation energy, with a mark of 25% on average. The last probably includes the energy of solution, and our mean top over the element is 58% under it. We found no value that we could use for amorphous Ta–N, Ta–Si–N, Ti–Si–N, W–N or a carbide. In 32 scored cases in metallic glasses the same barrier was on average 53% off, and too low in all. So these single hops' barriers and rates shouldn't be taken for those of long-range diffusion. No solution energy was checked.", "known_errors": "Sites differ, so in nitrides and carbides a case's mean solution energy has a standard error of about 0.24 eV (34% of its typical size), and its mean barrier one of 0.23 eV (18%). In other hosts those are 0.16 eV (26%) and 0.18 eV (16%). A missed path leaves a barrier too high, and a missed site leaves a solution energy too high and usually its barrier too low. A settling of the glass that no run exposed counts as binding, and leaves a solution energy too low. The later rounds of the search lowered the first round's top by over 0.1 eV in 161 of 791 voids. In 5% of hops the motion across the top is chiefly the host's, so the barrier of the guest's own step may differ. In 15 cases, a search twice as hard from another seed moved 90 solution energies by a mean of 0.24 eV (31% of their mean size): 22 down and 14 up by over 0.1 eV, and at worst by 2.0. It moved 88 barriers by a mean of 0.29 eV (22% of their mean size): 22 down and 24 up by over 0.1 eV, and at worst by 2.5. It moved those 15 cases' mean barriers by a mean of 0.16 eV (12% of their mean size). Going from the one k-point to the mesh moved 1309 barriers of voids and vacancies by a mean of 0.05 eV (5% of their mean size), and a 3×3×3 mesh then moved 16 voids' barriers by a mean of 0.02 eV (1% of their mean size). VASP's r²SCAN, on the same structures, differed from 23 barriers by a mean of 0.005 eV (0.5% of their mean size). The test of a top's order left 13 voids' barriers unchanged, 12 of them in metallic glasses. Three more, in trial cells of nitrides, gave no comparison, as the repeat found a lower start. No larger cell was tried.", "the_host": {"cells": "3 periodic cells with no surface, chosen from four or five for a low energy and no strong Bragg peak, though so small a cell can be partly ordered or demixed. Learned potentials quenched them from the melt (NEP89, under 1 GPa, at about 2, 10 and 30 K/ps). The learned PET-MAD-S 1.6 annealed each briefly and kept whichever of 450 or more local disturbances, swaps of unlike atoms among them, lowered it, and r²SCAN relaxed it to about zero stress. Such a glass can still settle further, and a deposited film can be more porous, less pure or crystalline.", "atoms_in_a_cell": {"Si": 54, "Ti": 54}, "in_r²SCAN_without_spin": {"density_g_cm3": 4.21, "one_cell's_rough_bulk_modulus_GPa": 140, "states_at_the_Fermi_level_per_eV_and_atom": 0.58, "mean_Bader_charges_e": {"Si": -1.16, "Ti": 1.16}}}, "over_the_voids": {"solution_energy_eV": {"count": 6, "mean": {"r²SCAN": 1.09, "PBEsol": 1.15, "RPBE": 1.06}, "r²SCAN's_range": [0.5, 1.58], "r²SCAN's_standard_error": 0.16, "methods'_agreement_beyond_0.05_eV": {"on_each_member's_sign": {"agree": 6, "disagree": 0}, "on_each_pair's_order": {"agree": 13, "disagree": 0, "too_close_to_tell": 2}}}, "barrier_eV": {"count": 6, "mean": {"r²SCAN": 1.16, "PBEsol": 1.22, "RPBE": 1.1}, "r²SCAN's_range": [0.47, 1.7], "r²SCAN's_standard_error": 0.17, "methods'_agreement_beyond_0.05_eV": {"on_each_member's_sign": {"agree": 6, "disagree": 0}, "on_each_pair's_order": {"agree": 14, "disagree": 1}}}, "top_over_the_element_eV": {"count": 6, "mean": {"r²SCAN": 2.25, "PBEsol": 2.37, "RPBE": 2.16}, "r²SCAN's_range": [1.74, 2.52], "r²SCAN's_standard_error": 0.16, "methods'_agreement_beyond_0.05_eV": {"on_each_member's_sign": {"agree": 6, "disagree": 0}, "on_each_pair's_order": {"agree": 8, "disagree": 2, "too_close_to_tell": 5}}}}, "voids": [{"cell": 1, "solution_energy_eV": {"r²SCAN": 1.28, "PBEsol": 1.35, "RPBE": 1.22}, "barrier_eV": {"r²SCAN": 0.47, "PBEsol": 0.43, "RPBE": 0.45}, "top_over_the_element_eV": {"r²SCAN": 1.75, "PBEsol": 1.78, "RPBE": 1.67}, "end_over_start_eV": {"r²SCAN": -0.41, "PBEsol": -0.39, "RPBE": -0.35}, "log10_of_the_hop's_rate_per_s": {"100 °C": {"r²SCAN": 6.5, "PBEsol": 7.1, "RPBE": 6.8, "spread": 0.6}, "400 °C": {"r²SCAN": 9.6, "PBEsol": 9.9, "RPBE": 9.8, "spread": 0.3}}, "host_settled_by_eV": {"r²SCAN": 0.14}, "in_r²SCAN": {"start's_distance_from_the_void_Å": 1.1, "at_the_start": {"neighbours": {"Si": {"count": 5, "shortest_Å": 2.48, "mean_Å": 2.6}, "Ti": {"count": 6, "shortest_Å": 2.6, "mean_Å": 2.97}}, "charge_e": 1.54, "volume_Å³": 5.2, "moment_μB": 0.0, "atoms_near": "Si 1.82 1.68 0.18; Si -1.44 1.43 -1.45; Si 0.29 -0.89 -2.33; Ti -0.38 -1.60 2.01; Si 0.66 -2.49 -0.38; Ti -1.97 1.34 1.30; Si -2.66 -1.14 0.46; Ti 0.34 1.09 2.73; Si 2.78 -0.30 1.13; Ti 1.05 1.78 -2.32; Ti -0.20 3.21 0.02; Ti 2.76 -0.82 -1.47; Ti -1.44 -2.73 -1.75"}, "host_atoms_displaced_over_1_Å_at_the_start": {"Si": 3}, "rise_in_the_cell's_pressure_on_insertion_GPa": 1.84, "estimated_change_at_a_relaxed_volume_eV": {"solution_energy": -0.16, "barrier": 0.01}, "at_the_top": {"neighbours": {"Si": {"count": 6, "shortest_Å": 2.42, "mean_Å": 2.59}, "Ti": {"count": 6, "shortest_Å": 2.71, "mean_Å": 3.11}}, "charge_e": 1.55, "volume_Å³": 5.1, "moment_μB": 0.0, "atoms_near": "Si -0.66 2.10 -1.00; Si 1.05 -0.65 -2.10; Si -2.11 -0.56 1.25; Si 1.30 -2.20 0.12; Si 1.97 1.73 0.66; Ti 0.53 -1.04 2.44; Ti -1.12 1.83 1.76; Si -2.54 -0.48 -1.36; Ti -0.70 -2.46 -1.49; Ti 3.26 -0.34 -0.78; Ti 1.77 2.25 -1.82; Ti -0.59 0.89 -3.29"}, "moving_most_across_the_top": "the guest", "at_the_end": {"neighbours": {"Si": {"count": 4, "shortest_Å": 2.51, "mean_Å": 2.57}, "Ti": {"count": 5, "shortest_Å": 2.87, "mean_Å": 3.05}}, "charge_e": 1.56, "volume_Å³": 5.7, "moment_μB": 0.0}, "jump_Å": 2.97, "neighbours_left_behind": 8, "other_atoms_that_moved_over_1_Å": ["Si 1.9", "Si 1.7"], "band": [[0.0, 0.0], [0.3, 0.15], [0.6, 0.38], [1.0, 0.54], [1.2, 0.49], [1.7, 0.24], [2.0, 0.15], [2.3, 0.02], [2.6, -0.26], [3.0, -0.34]], "other_bands'_tops_eV": ["0.54", "0.54", "1.73", "1.63 (unfinished)"], "moved_with_spin": false, "rise_in_the_cell's_pressure_from_start_to_top_GPa": -0.08}}, {"cell": 1, "solution_energy_eV": {"r²SCAN": 1.3, "PBEsol": 1.36, "RPBE": 1.22}, "barrier_eV": {"r²SCAN": 1.19, "PBEsol": 1.1, "RPBE": 1.09}, "top_over_the_element_eV": {"r²SCAN": 2.49, "PBEsol": 2.46, "RPBE": 2.32}, "end_over_start_eV": {"r²SCAN": 0.14, "PBEsol": 0.23, "RPBE": 0.12}, "log10_of_the_hop's_rate_per_s": {"100 °C": {"r²SCAN": -3.1, "PBEsol": -2.0, "RPBE": -1.9, "spread": 1.2}, "400 °C": {"r²SCAN": 4.3, "PBEsol": 4.9, "RPBE": 5.0, "spread": 0.7}}, "in_r²SCAN": {"start's_distance_from_the_void_Å": 0.8, "at_the_start": {"neighbours": {"Si": {"count": 5, "shortest_Å": 2.57, "mean_Å": 2.67}, "Ti": {"count": 6, "shortest_Å": 2.7, "mean_Å": 3.03}}, "charge_e": null, "moment_μB": 0.0, "atoms_near": "Si -0.55 2.47 -0.45; Si 0.08 2.06 1.67; Si -0.60 -1.43 2.16; Si 1.26 -0.29 -2.34; Ti 0.07 -2.61 -0.66; Si 2.42 1.28 -0.57; Ti 2.13 0.33 1.98; Ti -1.32 -0.11 -2.62; Ti -2.45 -1.81 0.31; Si 1.69 -2.16 1.41; Ti -2.42 1.55 1.39; Ti 2.97 -1.36 -0.76; Ti 0.92 2.37 -2.37"}, "host_atoms_displaced_over_1_Å_at_the_start": {"Si": 1}, "rise_in_the_cell's_pressure_on_insertion_GPa": 1.79, "estimated_change_at_a_relaxed_volume_eV": {"solution_energy": -0.12, "barrier": -0.02}, "at_the_top": {"neighbours": {"Si": {"count": 5, "shortest_Å": 2.5, "mean_Å": 2.64}, "Ti": {"count": 4, "shortest_Å": 2.54, "mean_Å": 2.73}}, "charge_e": 1.49, "volume_Å³": 5.6, "moment_μB": 0.0, "atoms_near": "Si -0.09 -0.65 -2.41; Ti 0.69 -0.03 2.45; Si 1.33 1.97 -1.02; Si -2.55 0.34 -0.35; Si -1.33 1.81 1.32; Ti 1.76 -1.75 -0.91; Ti -0.98 1.99 -1.73; Si 0.44 -2.41 1.56; Ti -1.23 -2.61 -0.53; Si -1.78 -1.29 2.01; Si 3.28 0.49 -0.71; Si 2.39 2.23 1.30"}, "moving_most_across_the_top": "the guest", "at_the_end": {"neighbours": {"Si": {"count": 4, "shortest_Å": 2.54, "mean_Å": 2.65}, "Ti": {"count": 7, "shortest_Å": 2.74, "mean_Å": 2.91}}, "charge_e": null, "moment_μB": 0.0}, "jump_Å": 4.69, "neighbours_left_behind": 9, "other_atoms_that_moved_over_1_Å": ["Si 2.4", "Si 2.1", "Ti 1.2", "Si 1.1"], "band": [[0.0, 0.0], [0.3, 0.09], [0.7, 0.31], [1.3], [1.9, 0.76], [1.9, 0.49], [2.1, 0.38], [3.2, 0.41], [4.0, 0.82], [4.5, 0.11], [4.7, -0.08]], "other_bands'_tops_eV": ["2.32 (unfinished)", "2.42 (unfinished)", "3.87 (unfinished)"], "moved_with_spin": false, "rise_in_the_cell's_pressure_from_start_to_top_GPa": 0.17}}, {"cell": 2, "solution_energy_eV": {"r²SCAN": 1.11, "PBEsol": 1.18, "RPBE": 1.13}, "barrier_eV": {"r²SCAN": 1.41, "PBEsol": 1.33, "RPBE": 1.28}, "top_over_the_element_eV": {"r²SCAN": 2.52, "PBEsol": 2.5, "RPBE": 2.4}, "end_over_start_eV": {"r²SCAN": 0.85, "PBEsol": 0.83, "RPBE": 0.82}, "log10_of_the_hop's_rate_per_s": {"100 °C": {"r²SCAN": -6.2, "PBEsol": -5.0, "RPBE": -4.3, "spread": 1.9}, "400 °C": {"r²SCAN": 2.6, "PBEsol": 3.2, "RPBE": 3.6, "spread": 1.0}}, "in_r²SCAN": {"start's_distance_from_the_void_Å": 0.3, "at_the_start": {"neighbours": {"Si": {"count": 5, "shortest_Å": 2.42, "mean_Å": 2.55}, "Ti": {"count": 7, "shortest_Å": 2.67, "mean_Å": 3.05}}, "charge_e": 1.55, "volume_Å³": 5.1, "moment_μB": 0.0, "atoms_near": "Si 1.66 -0.84 1.55; Si 0.67 -1.00 -2.12; Si -1.68 1.75 -0.60; Si -1.86 -1.62 0.55; Ti 0.10 1.91 1.86; Ti -1.92 -0.83 -1.82; Si 1.82 2.21 -0.30; Ti 0.48 1.70 -2.37; Si 2.38 -1.88 -0.46; Ti -0.42 -1.60 2.67; Ti -2.73 0.54 1.48; Ti 2.99 0.30 -1.42; Ti 0.01 -3.22 -0.83; Si 2.82 1.23 1.59"}, "host_atoms_displaced_over_1_Å_at_the_start": {}, "rise_in_the_cell's_pressure_on_insertion_GPa": 1.43, "estimated_change_at_a_relaxed_volume_eV": {"solution_energy": -0.07, "barrier": -0.05}, "at_the_top": {"neighbours": {"Si": {"count": 2, "shortest_Å": 2.44, "mean_Å": 2.47}, "Ti": {"count": 6, "shortest_Å": 2.64, "mean_Å": 2.87}}, "charge_e": 1.46, "volume_Å³": 6.2, "moment_μB": 0.0, "atoms_near": "Si 0.56 1.52 -1.83; Si 0.84 -2.24 0.69; Ti -0.38 -0.34 2.59; Ti -2.08 1.39 -0.95; Ti 0.55 -2.12 -1.87; Ti -0.20 2.44 1.65; Ti 2.50 0.42 1.52; Si -2.04 -1.30 -1.98; Ti -1.91 -2.45 0.43; Si -2.60 1.35 1.59; Si -0.33 3.34 -0.70; Ti 2.18 2.81 -0.41"}, "moving_most_across_the_top": "the guest", "at_the_end": {"neighbours": {"Si": {"count": 5, "shortest_Å": 2.49, "mean_Å": 2.68}, "Ti": {"count": 7, "shortest_Å": 2.58, "mean_Å": 2.92}}, "charge_e": 1.52, "volume_Å³": 5.2, "moment_μB": 0.0}, "jump_Å": 3.22, "neighbours_left_behind": 7, "other_atoms_that_moved_over_1_Å": ["Ti 1.2", "Ti 1.1"], "band": [[0.0, 0.0], [0.1, 0.11], [0.2, 0.42], [0.4, 0.83], [0.8, 0.77], [1.1, 0.71], [1.6, 0.9], [2.1, 1.19], [2.5, 1.38], [3.0, 1.05], [3.2, 0.85]], "other_bands'_tops_eV": ["1.38", "2.22", "1.69 (unfinished)", "1.79 (unfinished)", "2.17 (unfinished)"], "moved_with_spin": false, "rise_in_the_cell's_pressure_from_start_to_top_GPa": 0.45}}, {"cell": 2, "took_the_site_of_a_host_atom": "Si", "solution_energy_eV": {"r²SCAN": 1.58, "PBEsol": 1.63, "RPBE": 1.53}, "barrier_eV": {"r²SCAN": 0.94, "PBEsol": 0.95, "RPBE": 0.93}, "top_over_the_element_eV": {"r²SCAN": 2.52, "PBEsol": 2.58, "RPBE": 2.46}, "end_over_start_eV": {"r²SCAN": 0.33, "PBEsol": 0.4, "RPBE": 0.38}, "log10_of_the_hop's_rate_per_s": {"100 °C": {"r²SCAN": 0.2, "PBEsol": 0.1, "RPBE": 0.4, "spread": 0.3}, "400 °C": {"r²SCAN": 6.1, "PBEsol": 6.1, "RPBE": 6.2, "spread": 0.1}}, "in_r²SCAN": {"start's_distance_from_the_void_Å": 1.8, "at_the_start": {"neighbours": {"Si": {"count": 4, "shortest_Å": 2.41, "mean_Å": 2.55}, "Ti": {"count": 7, "shortest_Å": 2.77, "mean_Å": 3.0}}, "charge_e": 1.53, "volume_Å³": 5.5, "moment_μB": 0.0, "atoms_near": "Si -1.78 -0.95 1.33; Si 1.39 1.00 -1.90; Si -1.07 0.25 -2.36; Si 1.61 0.55 2.02; Ti 2.66 -0.79 -0.01; Ti 1.67 2.29 0.19; Ti -2.89 0.77 -0.45; Ti -0.80 2.66 -1.26; Ti 0.08 -3.01 -0.55; Ti -0.90 1.56 2.53; Ti 1.02 -1.38 -2.60; Si 1.42 -2.54 1.77; Ti 0.18 -0.97 3.45"}, "host_atoms_displaced_over_1_Å_at_the_start": {"Si": 2}, "rise_in_the_cell's_pressure_on_insertion_GPa": 1.67, "estimated_change_at_a_relaxed_volume_eV": {"solution_energy": -0.1, "barrier": -0.01}, "at_the_top": {"neighbours": {"Si": {"count": 5, "shortest_Å": 2.56, "mean_Å": 2.72}, "Ti": {"count": 7, "shortest_Å": 2.56, "mean_Å": 3.05}}, "charge_e": 1.53, "volume_Å³": 5.8, "moment_μB": 0.0, "atoms_near": "Ti 0.19 1.13 2.29; Si 0.23 -2.55 0.09; Si 0.49 -1.24 -2.19; Si -2.44 0.43 1.28; Si 2.43 -0.26 1.39; Ti 0.20 1.62 -2.35; Ti -2.11 -0.30 -1.92; Si 0.66 2.80 0.23; Ti 2.60 1.38 -0.55; Ti -1.72 -2.00 1.99; Ti 2.69 -1.86 -0.53; Ti 1.17 -2.10 2.46; Ti -1.85 3.00 0.57"}, "moving_most_across_the_top": "Ti, 2.9 Å from the guest", "at_the_end": {"neighbours": {"Si": {"count": 4, "shortest_Å": 2.54, "mean_Å": 2.72}, "Ti": {"count": 6, "shortest_Å": 2.78, "mean_Å": 3.06}}, "charge_e": 1.55, "volume_Å³": 6.1, "moment_μB": 0.0}, "jump_Å": 2.26, "neighbours_left_behind": 6, "other_atoms_that_moved_over_1_Å": ["Si 1.9", "Si 1.8", "Si 1.6", "Ti 1.5", "Si 1.3", "Ti 1.2", "Si 1.2", "Si 1.1", "Ti 1.1"], "band": [[0.0, 0.0], [0.8, 0.31], [1.1, 0.77], [1.2, 0.95], [1.3, 0.77], [1.7, 0.99], [2.3, 0.46]], "other_bands'_tops_eV": ["2.12", "2.09 (unfinished)", "2.12 (unfinished)", "2.16 (unfinished)"], "moved_with_spin": false, "rise_in_the_cell's_pressure_from_start_to_top_GPa": 0.08}}, {"cell": 3, "took_the_site_of_a_host_atom": "Ti", "solution_energy_eV": {"r²SCAN": 0.5, "PBEsol": 0.7, "RPBE": 0.5}, "barrier_eV": {"r²SCAN": 1.24, "PBEsol": 1.49, "RPBE": 1.28}, "top_over_the_element_eV": {"r²SCAN": 1.74, "PBEsol": 2.19, "RPBE": 1.78}, "end_over_start_eV": {"r²SCAN": 1.13, "PBEsol": 1.46, "RPBE": 1.21}, "log10_of_the_hop's_rate_per_s": {"100 °C": {"r²SCAN": -3.9, "PBEsol": -7.3, "RPBE": -4.3, "spread": 3.4}, "400 °C": {"r²SCAN": 3.8, "PBEsol": 2.0, "RPBE": 3.6, "spread": 1.8}}, "in_r²SCAN": {"start's_distance_from_the_void_Å": 2.0, "at_the_start": {"neighbours": {"Si": {"count": 6, "shortest_Å": 2.65, "mean_Å": 2.81}, "Ti": {"count": 7, "shortest_Å": 2.93, "mean_Å": 3.1}}, "charge_e": 1.53, "volume_Å³": 6.1, "moment_μB": 0.0, "atoms_near": "Si -0.54 -1.19 2.31; Si -1.07 1.19 -2.18; Si 2.59 0.76 -0.14; Si -2.76 0.78 -0.55; Ti -0.72 1.44 2.45; Ti -1.44 -1.46 -2.10; Si 1.26 2.35 1.23; Si -1.79 -2.28 0.49; Ti 1.80 -0.15 2.35; Ti 2.24 -1.71 -0.98; Ti -0.80 2.98 -0.24; Ti 0.65 -3.19 0.92; Ti 1.61 2.67 -1.40; Ti -2.91 -0.29 1.86"}, "host_atoms_displaced_over_1_Å_at_the_start": {"Si": 2, "Ti": 2}, "rise_in_the_cell's_pressure_on_insertion_GPa": 2.32, "estimated_change_at_a_relaxed_volume_eV": {"solution_energy": -0.19, "barrier": -0.22}, "at_the_top": {"neighbours": {"Si": {"count": 5, "shortest_Å": 2.42, "mean_Å": 2.66}, "Ti": {"count": 5, "shortest_Å": 2.74, "mean_Å": 3.18}}, "charge_e": 1.57, "volume_Å³": 6.2, "moment_μB": 0.0, "cell's_moment_μB": 0.6, "atoms_near": "Si 1.67 0.62 -1.64; Si -1.91 -1.21 1.04; Si 1.51 -2.18 0.34; Ti -1.87 1.31 1.52; Si -0.08 2.75 0.43; Si 2.60 1.21 0.66; Ti 1.18 -1.98 -2.17; Ti 0.04 -2.06 2.46; Ti -0.66 -3.25 -0.42; Ti 0.44 2.58 -2.24; Ti 1.12 1.96 2.64"}, "moving_most_across_the_top": "the guest", "at_the_end": {"neighbours": {"Si": {"count": 5, "shortest_Å": 2.48, "mean_Å": 2.61}, "Ti": {"count": 5, "shortest_Å": 2.74, "mean_Å": 3.05}}, "charge_e": 1.57, "volume_Å³": 5.7, "moment_μB": 0.0, "cell's_moment_μB": 0.6}, "jump_Å": 2.37, "neighbours_left_behind": 8, "other_atoms_that_moved_over_1_Å": ["Ti 2.3", "Si 2.2", "Ti 1.4", "Ti 1.3"], "band": [[0.0, 0.0], [0.1, 0.25], [0.1, 0.14], [0.1, 0.22], [0.1, 0.83], [0.1, 0.35], [0.1, 0.35], [0.2, 0.42], [0.4, 0.44], [1.7, 1.33], [2.4, 1.25]], "band's_warnings": ["neb_end_point"], "other_bands'_tops_eV": ["2.26", "3.14 (unfinished)", "3.34 (unfinished)", "3.51 (unfinished)"], "moved_with_spin": false, "rise_in_the_cell's_pressure_from_start_to_top_GPa": 1.08}}, {"cell": 3, "took_the_site_of_a_host_atom": "Ti", "solution_energy_eV": {"r²SCAN": 0.78, "PBEsol": 0.68, "RPBE": 0.73}, "barrier_eV": {"r²SCAN": 1.7, "PBEsol": 2.02, "RPBE": 1.6}, "top_over_the_element_eV": {"r²SCAN": 2.49, "PBEsol": 2.7, "RPBE": 2.34}, "end_over_start_eV": {"r²SCAN": 1.47, "PBEsol": 1.63, "RPBE": 1.44}, "log10_of_the_hop's_rate_per_s": {"100 °C": {"r²SCAN": -10.1, "PBEsol": -14.4, "RPBE": -8.8, "spread": 5.6}, "400 °C": {"r²SCAN": 0.4, "PBEsol": -2.0, "RPBE": 1.1, "spread": 3.1}}, "in_r²SCAN": {"start's_distance_from_the_void_Å": 2.5, "at_the_start": {"neighbours": {"Si": {"count": 4, "shortest_Å": 2.77, "mean_Å": 2.82}, "Ti": {"count": 7, "shortest_Å": 2.81, "mean_Å": 3.12}}, "charge_e": 1.52, "volume_Å³": 6.4, "moment_μB": 0.0, "atoms_near": "Si 1.13 -0.55 2.47; Si 0.22 -2.77 0.08; Si -1.23 -0.78 -2.37; Ti -1.23 1.35 2.14; Ti 0.52 1.19 -2.56; Ti 1.36 -1.58 -2.05; Si -2.75 -0.46 0.98; Si 2.83 0.15 -1.05; Ti 0.07 3.12 -0.63; Ti 2.43 -1.94 0.88; Si 0.77 2.74 1.70; Ti 2.77 1.23 1.53; Ti -0.70 -2.32 2.45; Ti -2.34 2.05 -1.56"}, "host_atoms_displaced_over_1_Å_at_the_start": {"Si": 1, "Ti": 3}, "rise_in_the_cell's_pressure_on_insertion_GPa": 1.5, "estimated_change_at_a_relaxed_volume_eV": {"solution_energy": -0.08, "barrier": -0.22}, "at_the_top": {"neighbours": {"Si": {"count": 3, "shortest_Å": 2.56, "mean_Å": 2.67}, "Ti": {"count": 5, "shortest_Å": 2.63, "mean_Å": 2.95}}, "charge_e": 1.46, "volume_Å³": 6.9, "moment_μB": 0.0, "cell's_moment_μB": 0.6, "atoms_near": "Si 2.06 -1.51 0.09; Ti -1.58 2.10 0.05; Ti -0.14 -2.60 -0.70; Si 1.53 2.01 -0.97; Si -0.67 1.38 2.29; Ti 1.39 -0.09 2.63; Ti -2.46 -1.12 -1.42; Si -2.23 -2.03 1.00; Si 3.02 0.11 -1.37; Ti 1.07 2.87 1.44; Si -0.35 2.28 -2.58; Si -0.22 -1.57 -3.10; Ti 1.38 0.64 -3.21"}, "moving_most_across_the_top": "the guest", "at_the_end": {"neighbours": {"Si": {"count": 6, "shortest_Å": 2.56, "mean_Å": 2.7}, "Ti": {"count": 7, "shortest_Å": 2.84, "mean_Å": 3.08}}, "charge_e": 1.56, "volume_Å³": 5.6, "moment_μB": 0.0, "cell's_moment_μB": 2.6}, "jump_Å": 2.66, "neighbours_left_behind": 6, "other_atoms_that_moved_over_1_Å": ["Si 2.6", "Ti 1.5", "Si 1.5", "Si 1.4", "Si 1.1", "Si 1.0", "Ti 1.0"], "band": [[0.0, 0.0], [0.3, 0.61], [0.6, 1.36], [1.0, 1.65], [1.1, 1.35], [1.2, 1.33], [1.4, 1.55], [2.1, 1.84], [2.5, 1.75], [2.6, 1.75], [2.7, 1.5]], "other_bands'_tops_eV": ["2.17 (unfinished)", "2.23 (unfinished)", "2.52 (unfinished)", "2.88 (unfinished)", "3.35 (unfinished)"], "moved_with_spin": false, "rise_in_the_cell's_pressure_from_start_to_top_GPa": 1.37}}], "run_times": ["a search for paths on the learned potential PET-MAD-S 1.6 (109 atoms): 3,319 s on 16 vCPUs (AMD EPYC).", "r²SCAN relaxations and elastic bands in our DFT code, for a guest in a void, 14 runs (109 atoms): 26 to 105 s each on one H100.", "searches for saddles and their ends with a learned potential, and not DFT, 6 runs (109 atoms): 75 to 232 s each on one shared H100.", "a search for paths on the learned potential PET-MAD-S 1.6, 2 runs (109 atoms): 1,445 to 2,340 s each on 4 vCPUs (AMD EPYC).", "searches for lower electronic states, and single points in r²SCAN, PBEsol and RPBE, in our DFT code, 8 runs (108 to 109 atoms): 35 to 150 s each on one H100.", "r²SCAN relaxation of an element's crystal in our DFT code (2 atoms): 7 s on 8 vCPUs (AMD EPYC).", "PBEsol relaxation of an element's crystal in our DFT code (2 atoms): 6 s on 8 vCPUs (AMD EPYC).", "RPBE relaxation of an element's crystal in our DFT code (2 atoms): 7 s on 8 vCPUs (AMD EPYC).", "searches for lower electronic states, and single points in r²SCAN, PBEsol and RPBE, in our DFT code, 2 runs (108 atoms): 31 to 33 s each on one H200."]}